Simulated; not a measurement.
{"formula": "Cs2PbBe2Se4", "space_group": "C2/m", "property": "effective masses", "method": {"name": "r²SCAN+rVV10 without spin–orbit coupling or phonons, as the bare bands' conductivity masses, averaged over each edge's carriers at 300 K", "program": "The DFT code and BoltzTraP2 26.3.1", "known_error": "Without spin–orbit coupling, masses in compounds of Tl, Pb, Bi, Po or At can be far off, and in our tests on two lead chalcogenides were about four times the measured ones or more."}, "notes": ["A carrier's mass is the harmonic mean over directions.", "The distance to the next band is the least at one k-point, among the states within 0.1 eV of the edge.", "Spin–orbit coupling on its heavy atoms can change the masses markedly.", "Coordinates of k are in the reciprocal axes of the conventional cell.", "The remaining notes are on the crystal's structure and ground state.", "Without spin–orbit coupling, the gap in r²SCAN+rVV10 of a compound of Pb, Bi or Po can be far wider than the real one, as it is in PbTe and Bi₂Te₃.", "With spin–orbit coupling a gap in r²SCAN+rVV10 is usually too narrow, so it needn't be nearer the real one than the gap without."], "structure": {"cell": {"a": 15.956, "b": 4.03, "c": 8.336, "beta": 110.74}, "sites": [["Cs", "4i", 0.1324, 0, 0.524], ["Pb", "2a", 0, 0, 0], ["Be", "4i", 0.323, 0, 0.0343], ["Se", "4i", 0.2074, 0, 0.1362], ["Se", "4i", 0.4573, 0, 0.2286]], "relaxed_in": "r²SCAN+rVV10", "starting_structure": "a calculated one from the Alexandria database"}, "values": {"electron_mass_mₑ": 0.5, "electron_masses_by_direction_mₑ": {"at 9° from a": 0.23, "at 9° from the normal to the ab plane": 1.1, "along b": 1.3}, "electron_density_of_states_mass_mₑ": 0.68, "effective_density_of_conduction_states_at_300_K_per_cm3": 1.4e+19, "conduction_bottom_at": "zone-boundary point k = (0, 0, 0.5)", "distance_to_the_next_conduction_band_eV": 1.06, "hole_mass_mₑ": 1.1, "hole_masses_by_direction_mₑ": {"along b": 0.65, "at 13° from a": 0.96, "at 13° from the normal to the ab plane": 4.5}, "hole_density_of_states_mass_mₑ": 2.2, "effective_density_of_valence_states_at_300_K_per_cm3": 8.3e+19, "valence_top_at": "near k = (1, 0.15, −0.5)", "distance_to_the_next_valence_band_eV": 0.53}, "ground_state": {"method": "r²SCAN+rVV10", "program": "dft", "energy_above_hull_meV_per_atom": 53, "magnetic_order": "none"}, "run_times": {"this_property": ["r²SCAN+rVV10 single point with band energies, 6 runs (9 atoms, 36 k-points): from 7 s (bands at 58 k-points) to 17 s (bands at 274 k-points) on 16 vCPUs (Intel Xeon), summing to 79 s.", "BoltzTraP2, band interpolation and Boltzmann transport (9 atoms, 3 bands, 675 irreducible k-points): 26 s on 4 vCPUs (AMD EPYC).", "Together these used 23 vCPU-minutes."]}}